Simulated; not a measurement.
{"material": "amorphous SiO₂/largely crystalline HfO₂ with an oxide layer of 75% B and 25% Li", "family": "dipole layers between amorphous silica and largely crystalline hafnia", "design": {"dopant": "Li", "codopant": "B", "share": 75}, "added_cations_1e14_per_cm2": {"B": 5.44, "Li": 1.81}, "method": "Learned potentials made this structure. NEP89 quenched the two films, and PET-MAD relaxed them, and then, with every mass set to 25 u, melted the middle of the stack at 5000 K, held it at 3200 K for 4.5 ps, cooled it to 1400 K in 9 ps and then to 100 K, and relaxed it. r²SCAN at 500 eV (PAW, Γ point, dipole correction) then relaxed it for up to 12 steps, towards 0.12 eV/Å. Atoms tagged 0 stayed where the potentials put them, and those tagged 2 moved as one body. The undoped stacks' and crystalline oxides' values were calculated beforehand in the DFT code, with the same PAW files. A threshold shift is the vacuum step of a blank, which is the same stack with a layer of HfO₂, less this stack's.", "check_against_measurements": "This method missed its check: for six elements, differences between mean shifts were 0.32 V off, where 0.25 was allowed and predicting no change gives 0.44. That supports a large change's direction, and not its size. The other quantities are unchecked. No measured shift was compared for B. No measured shift was compared for Li.", "limits": "There is no silicon channel, gate metal or fixed charge, and the layer was put at the interface by hand. The potentials have no explicit long-range electrostatics. PET-MAD's energies favour large dipoles more than r²SCAN's do, so it probably exaggerates differences between layers. The slab's free faces can set its gap. The melt's height is fixed by an assumed volume for each oxide, which the added thickness mostly repeats.", "note": "This is one small glass. Its step scatters from glass to glass by 0.6 to 1.2 V, depending on the layer, so only the mean of many is a prediction. A state's shares are as the DFT code divides it among the atoms, and another division would give other shares.", "zero_of_the_shifts": "The blank only adds HfO₂ to HfO₂, which should shift nothing, yet its vacuum step lies 0.26 ± 0.05 V from that of the stack with no layer, for an unknown cause. So the zero of these shifts is unsure by about that much, and those from the blank were mostly more negative than the measured ones.", "threshold_shift_of_all_cells_V": {"mean": -0.619, "standard_error": 0.096, "cells": 128, "mean_from_the_stack_with_no_layer": -0.355}, "r2SCAN": {"vacuum_step_hafnia_less_silica_eV": -1.13, "slab_gap_eV": 4.379, "highest_filled_state_shares": {"O": 0.96, "Si": 0.0, "Hf": 0.04, "B": 0.0, "Li": 0.0}, "lowest_empty_state_shares": {"O": 0.4, "Si": 0.0, "Hf": 0.6, "B": 0.0, "Li": 0.0}, "threshold_shift_V": -0.724, "largest_force_left_eV_per_angstrom": 0.056, "dopants": {"B": {"effective_coordination_number": 2.98, "oxygen_bond_angstrom": 1.371, "share_of_its_oxygens_on_Si": 0.29, "share_of_its_oxygens_on_Hf": 0.65}, "Li": {"effective_coordination_number": 2.9, "oxygen_bond_angstrom": 1.924, "share_of_its_oxygens_on_Si": 0.17, "share_of_its_oxygens_on_Hf": 0.83}}, "Si_O_Si_bridges": 45, "oxygens_on_one_Si": 6, "O_O_bonds": 0}, "structure_from_the_learned_potentials": {"cell_angstrom": [10.5, 10.5, 28.0], "elements": "O O O O O O O O O O Si O O Si O Si O Si Si Si O O Si O Si Si O O O O O O O O O Si Si Si Si O O O O Si Si Si Si O O O O O O Si O Si Si Si O Si Si O O O Si O O O O O O O Hf O O Hf O O O Hf Hf O Hf O Hf Hf Hf Hf O Hf O O Hf O O O Hf Hf Hf O O O O O O O O O O O O Hf Hf O Hf Hf O O O Hf O O Hf O O O O O Hf O O O O O O Hf O O Hf O O O O Hf O B B O O B B O O Li O O B O O Li O B", "tags": "000000101001100110010111001110000001011111110011010100101011101010111111111211222211112211212122112222211112221211221211111121212122122122112222111111111111111111", "positions_angstrom": [[5.554, 1.892, 6.087], [6.562, 4.452, 5.579], [10.26, 9.547, 7.524], [0.335, 1.472, 8.643], [4.855, 10.169, 7.451], [3.696, 0.195, 5.111], [9.668, 4.352, 11.237], [0.95, 10.071, 5.197], [2.207, 8.931, 12.405], [6.982, 8.707, 7.552], [5.445, 3.518, 6.381], [0.984, 10.203, 15.744], [3.36, 3.482, 11.281], [2.313, 3.588, 6.015], [0.058, 5.784, 7.79], [3.423, 7.451, 9.439], [2.319, 5.5, 12.612], [0.138, 5.9, 6.175], [1.889, 1.726, 8.247], [3.664, 8.886, 13.189], [4.656, 7.613, 8.356], [1.996, 7.13, 8.74], [1.191, 5.551, 13.826], [7.969, 3.631, 9.375], [2.177, 0.62, 5.571], [10.296, 10.442, 8.853], [7.183, 3.89, 11.868], [4.946, 1.334, 11.047], [8.925, 1.895, 11.196], [8.821, 9.131, 5.494], [3.919, 3.954, 5.923], [5.776, 3.847, 7.971], [0.394, 7.495, 5.826], [2.238, 0.575, 7.179], [6.264, 9.827, 5.311], [5.624, 10.358, 11.168], [7.304, 8.705, 5.939], [3.449, 1.911, 10.86], [0.811, 6.102, 9.188], [10.376, 6.061, 13.023], [8.802, 10.481, 9.464], [6.33, 5.553, 10.058], [4.85, 9.482, 12.268], [2.739, 5.01, 11.124], [7.601, 5.665, 6.021], [6.919, 4.729, 8.775], [8.572, 0.335, 11.031], [4.109, 7.443, 13.696], [7.612, 5.646, 7.643], [3.675, 6.231, 10.512], [9.173, 5.46, 5.574], [9.537, 9.764, 11.783], [2.057, 3.175, 7.562], [10.387, 9.056, 5.982], [0.859, 9.834, 9.965], [5.102, 0.3, 5.967], [6.74, 5.458, 11.654], [5.566, 8.991, 8.317], [1.563, 4.881, 9.994], [2.114, 9.757, 10.976], [8.427, 3.382, 10.916], [7.103, 7.134, 5.484], [5.627, 5.877, 12.734], [1.957, 2.213, 5.148], [9.625, 5.933, 11.611], [1.336, 4.87, 5.665], [5.826, 9.544, 9.796], [10.295, 6.708, 10.326], [2.464, 0.784, 11.57], [3.238, 8.944, 10.1], [3.045, 1.704, 9.332], [7.119, 0.118, 11.673], [4.978, 0.818, 17.811], [8.298, 10.196, 15.698], [8.415, 7.999, 19.261], [1.356, 7.118, 21.357], [3.466, 9.9, 14.449], [5.029, 0.743, 15.694], [8.355, 5.752, 22.833], [10.106, 4.453, 22.462], [4.858, 1.869, 21.36], [4.858, 5.749, 22.829], [1.268, 6.089, 17.202], [6.275, 7.859, 17.076], [8.264, 1.265, 17.318], [5.161, 6.267, 17.064], [6.604, 9.702, 22.459], [6.608, 4.456, 22.46], [6.882, 10.455, 18.003], [6.476, 3.667, 18.883], [6.604, 8.229, 21.067], [10.094, 2.356, 17.298], [1.355, 1.867, 21.361], [1.257, 2.206, 19.245], [1.354, 8.558, 22.882], [8.353, 0.5, 22.836], [9.981, 9.051, 15.803], [10.324, 8.796, 18.975], [10.103, 9.703, 22.46], [3.106, 2.978, 21.076], [10.106, 2.979, 21.074], [8.352, 8.558, 22.879], [4.859, 3.309, 22.886], [7.1, 5.253, 17.408], [1.385, 7.415, 19.222], [4.887, 2.306, 19.326], [9.748, 10.297, 17.746], [4.852, 0.5, 22.832], [10.106, 8.229, 21.07], [3.105, 8.23, 21.07], [1.377, 4.719, 18.831], [8.355, 7.117, 21.355], [3.006, 3.45, 18.707], [4.692, 4.588, 18.256], [4.854, 7.117, 21.355], [3.107, 4.453, 22.462], [6.455, 2.423, 17.32], [1.356, 5.748, 22.83], [1.72, 2.069, 15.532], [10.163, 3.586, 18.911], [1.178, 4.009, 14.363], [4.916, 7.282, 19.198], [3.183, 8.544, 18.637], [9.118, 0.531, 13.642], [8.356, 3.31, 22.886], [4.728, 9.794, 19.144], [10.103, 5.7, 20.874], [8.32, 2.184, 19.207], [8.356, 1.866, 21.362], [1.624, 9.878, 18.583], [1.355, 3.307, 22.889], [3.098, 0.451, 20.875], [3.136, 1.778, 17.634], [3.106, 5.702, 20.876], [10.101, 0.451, 20.876], [1.208, 1.022, 17.31], [4.855, 8.557, 22.883], [6.603, 0.451, 20.876], [6.515, 8.665, 18.848], [3.145, 6.951, 17.278], [1.352, 0.498, 22.834], [6.607, 5.701, 20.872], [6.608, 2.98, 21.072], [3.104, 9.704, 22.46], [2.132, 4.181, 16.59], [4.107, 10.243, 15.627], [8.436, 0.745, 14.797], [9.748, 8.697, 13.88], [5.118, 5.855, 15.1], [9.465, 9.767, 13.134], [1.696, 3.416, 15.496], [1.294, 6.452, 15.169], [10.409, 7.722, 17.21], [1.824, 0.649, 14.314], [9.66, 5.175, 17.408], [8.342, 4.644, 19.197], [8.383, 5.193, 17.907], [8.023, 1.924, 15.288], [3.753, 9.712, 16.845], [6.178, 2.249, 15.347], [8.073, 6.393, 11.813], [4.971, 6.376, 13.856]]}, "structure_after_r2SCAN": {"cell_angstrom": [10.5, 10.5, 28.0], "elements": "O O O O O O O O O O Si O O Si O Si O Si Si Si O O Si O Si Si O O O O O O O O O Si Si Si Si O O O O Si Si Si Si O O O O O O Si O Si Si Si O Si Si O O O Si O O O O O O O Hf O O Hf O O O Hf Hf O Hf O Hf Hf Hf Hf O Hf O O Hf O O O Hf Hf Hf O O O O O O O O O O O O Hf Hf O Hf Hf O O O Hf O O Hf O O O O O Hf O O O O O O Hf O O Hf O O O O Hf O B B O O B B O O Li O O B O O Li O B", "tags": "000000101001100110010111001110000001011111110011010100101011101010111111111211222211112211212122112222211112221211221211111121212122122122112222111111111111111111", "positions_angstrom": [[5.554, 1.892, 6.087], [6.562, 4.452, 5.579], [10.26, 9.547, 7.524], [0.335, 1.472, 8.643], [4.855, 10.169, 7.451], [3.696, 0.195, 5.111], [9.692, 4.351, 11.209], [0.95, 10.071, 5.197], [2.24, 8.912, 12.384], [6.982, 8.707, 7.552], [5.445, 3.518, 6.381], [1.137, 10.15, 15.659], [3.387, 3.466, 11.256], [2.313, 3.588, 6.015], [0.058, 5.784, 7.79], [3.425, 7.445, 9.424], [2.358, 5.492, 12.564], [0.138, 5.9, 6.175], [1.889, 1.726, 8.247], [3.701, 8.868, 13.159], [4.656, 7.613, 8.356], [2.003, 7.128, 8.721], [1.25, 5.52, 13.787], [7.966, 3.628, 9.37], [2.177, 0.62, 5.571], [10.296, 10.442, 8.853], [7.21, 3.914, 11.864], [4.948, 1.307, 11.043], [8.93, 1.898, 11.185], [8.821, 9.131, 5.494], [3.919, 3.954, 5.923], [5.776, 3.847, 7.971], [0.394, 7.495, 5.826], [2.238, 0.575, 7.179], [6.264, 9.827, 5.311], [5.651, 10.343, 11.16], [7.304, 8.705, 5.939], [3.458, 1.892, 10.851], [0.831, 6.093, 9.177], [10.408, 6.015, 13.024], [8.794, 10.5, 9.441], [6.347, 5.567, 10.049], [4.893, 9.411, 12.219], [2.765, 4.991, 11.081], [7.601, 5.665, 6.021], [6.919, 4.729, 8.775], [8.578, 0.338, 11.012], [4.128, 7.44, 13.724], [7.612, 5.646, 7.643], [3.691, 6.219, 10.479], [9.173, 5.46, 5.574], [9.528, 9.723, 11.714], [2.057, 3.175, 7.562], [10.387, 9.056, 5.982], [0.868, 9.833, 9.956], [5.102, 0.3, 5.967], [6.775, 5.483, 11.638], [5.566, 8.991, 8.317], [1.587, 4.859, 9.955], [2.128, 9.745, 10.959], [8.442, 3.388, 10.908], [7.103, 7.134, 5.484], [5.648, 5.942, 12.678], [1.957, 2.213, 5.148], [9.661, 5.926, 11.607], [1.336, 4.87, 5.665], [5.859, 9.549, 9.783], [10.346, 6.706, 10.334], [2.469, 0.77, 11.565], [3.246, 8.941, 10.076], [3.047, 1.684, 9.327], [7.134, 0.131, 11.679], [5.164, 0.782, 17.705], [8.492, 10.209, 15.593], [8.593, 7.945, 19.169], [1.542, 7.037, 21.257], [3.56, 9.946, 14.365], [5.189, 0.734, 15.586], [8.542, 5.672, 22.732], [10.292, 4.372, 22.361], [5.044, 1.788, 21.26], [5.044, 5.669, 22.729], [1.436, 6.061, 17.134], [6.45, 7.831, 16.995], [8.441, 1.238, 17.209], [5.335, 6.237, 17.016], [6.79, 9.621, 22.359], [6.795, 4.376, 22.36], [7.064, 10.42, 17.899], [6.661, 3.612, 18.797], [6.79, 8.148, 20.967], [10.278, 2.313, 17.206], [1.541, 1.786, 21.261], [1.436, 2.153, 19.15], [1.541, 8.477, 22.782], [8.54, 0.419, 22.736], [10.14, 9.006, 15.727], [10.499, 8.757, 18.89], [10.29, 9.623, 22.36], [3.293, 2.898, 20.975], [10.292, 2.898, 20.973], [8.539, 8.478, 22.779], [5.045, 3.229, 22.786], [7.279, 5.228, 17.345], [1.571, 7.373, 19.135], [5.085, 2.244, 19.23], [9.908, 10.246, 17.658], [5.038, 0.419, 22.732], [10.292, 8.148, 20.97], [3.292, 8.15, 20.97], [1.56, 4.67, 18.755], [8.541, 7.036, 21.254], [3.188, 3.412, 18.618], [4.871, 4.539, 18.184], [5.041, 7.037, 21.255], [3.293, 4.372, 22.362], [6.635, 2.399, 17.215], [1.543, 5.668, 22.73], [1.882, 2.037, 15.446], [10.346, 3.532, 18.822], [1.254, 3.983, 14.326], [5.102, 7.236, 19.101], [3.356, 8.514, 18.541], [9.38, 0.547, 13.572], [8.543, 3.229, 22.786], [4.909, 9.756, 19.035], [10.289, 5.62, 20.774], [8.497, 2.127, 19.111], [8.542, 1.786, 21.261], [1.799, 9.832, 18.482], [1.541, 3.226, 22.789], [3.284, 0.371, 20.775], [3.313, 1.748, 17.548], [3.292, 5.621, 20.775], [10.288, 0.37, 20.776], [1.391, 0.978, 17.214], [5.041, 8.477, 22.783], [6.789, 0.371, 20.775], [6.699, 8.637, 18.759], [3.319, 6.922, 17.2], [1.539, 0.418, 22.734], [6.794, 5.621, 20.772], [6.795, 2.899, 20.972], [3.29, 9.624, 22.36], [2.302, 4.146, 16.506], [4.244, 10.256, 15.529], [8.655, 0.766, 14.701], [9.886, 8.68, 13.799], [5.235, 5.847, 15.05], [9.601, 9.754, 13.063], [1.834, 3.387, 15.428], [1.406, 6.436, 15.11], [10.581, 7.685, 17.143], [1.911, 0.644, 14.219], [9.839, 5.139, 17.334], [8.526, 4.587, 19.122], [8.565, 5.153, 17.839], [8.205, 1.934, 15.181], [3.902, 9.703, 16.742], [6.349, 2.249, 15.255], [8.116, 6.4, 11.798], [5.025, 6.394, 13.831]]}, "run_times": ["melt and quench of 2 cells with the learned potential PET-MAD, 64 runs (162 atoms): 2,270 to 5,914 s each on 4 vCPUs (AMD EPYC, Intel Xeon).", "r²SCAN relaxation, 128 runs (162 atoms): 100 to 643 s each on 16 vCPUs (AMD EPYC, Intel Xeon).", "HSE06 single point, 4 runs (162 atoms): 391 to 588 s each on 16 vCPUs (AMD EPYC)."]}